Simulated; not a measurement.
{"formula": "Cu3Au4Al", "space_group": "I4/mmm", "property": "Bader charges", "method": {"name": "r²SCAN, with Bader's analysis of the density", "program": "our DFT code", "known_error": "In our tests on over 100 crystals, our DFT code's and VASP's mean charges of an element differed by 0.01 e in the median, and by about 0.3 e at most, in perchlorates, where our DFT code's match a calculation with all the electrons."}, "notes": ["A Bader charge is not an oxidation state: in a salt it's usually smaller, and in an alloy it also counts how the atoms share the space.", "Our own script averages the atoms' charges, and gives any maximum of the density on a bond between two like atoms of a non-metal or metalloid to those atoms.", "Electrons between the atoms, as in an electride, count as an atom's unless the density has a maximum there.", "The values leave out spin–orbit coupling."], "structure": {"cell": {"a": 4.245, "c": 13.149}, "sites": [["Cu", "2a", 0, 0, 0], ["Cu", "4e", 0, 0, 0.2491], ["Au", "8g", 0, 0.5, 0.1249], ["Al", "2b", 0, 0, 0.5]], "relaxed_in": "r²SCAN", "starting_structure": "a calculated one from the Alexandria database"}, "values": {"mean_charges_e": {"Cu": 0.35, "Au": -0.75, "Al": 1.98}, "mean_basin_volumes_Å3": {"Cu": 11.0, "Au": 19.8, "Al": 6.2}}, "ground_state": {"method": "r²SCAN", "program": "our DFT code", "energy_above_hull_meV_per_atom": 0, "magnetic_order": "none"}, "run_times": {"this_property": ["Our DFT code, r²SCAN single point with Bader charges (8 atoms, 800 k-points): 30 s on 4 vCPUs (AMD EPYC)."]}}